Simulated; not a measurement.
{"formula": "Ca2NiSn2", "space_group": "Pmmn", "property": "plasma frequency and Fermi velocity", "method": {"name": "r²SCAN", "program": "The DFT code and BoltzTraP2 26.3.1", "known_error": "In our tests on 28 metals, its plasma frequencies missed the measured ones by 13% in the median and were mostly too high, most of all in the magnets Fe and FeSn, at 1.7 and 2.6 times the measured."}, "notes": ["BoltzTraP2 interpolated the bands from 525 irreducible k-points. The sums over the Fermi surface are at 300 K, without spin–orbit coupling. The plasma frequency is Drude's, unscreened. All electrons are taken to have one mean free path λ, which isn't calculated. Correlations that make electrons heavier are left out."], "values": {"plasma_frequency_eV": 2.77, "rms_fermi_velocity_1e5_m_per_s": 3.94, "resistivity_times_mean_free_path_1e-16_ohm_m2": 28.0, "lowest_plasma_frequency_eV": 1.23, "highest_plasma_frequency_eV": 3.8, "resistivity_times_mean_free_path_along_best_axis_1e-16_ohm_m2": 15.2, "resistivity_times_mean_free_path_along_worst_axis_1e-16_ohm_m2": 98.1}, "structure": {"origin_choice": 2, "cell": {"a": 4.584, "b": 9.829, "c": 10.988}, "sites": [["Ca", "2a", 0.25, 0.25, 0.0503], ["Ca", "2a", 0.25, 0.25, 0.718], ["Ca", "4e", 0.25, 0.0602, 0.3643], ["Ni", "4e", 0.25, 0.5185, 0.8685], ["Sn", "2b", 0.25, 0.75, 0.4913], ["Sn", "2b", 0.25, 0.75, 0.7584], ["Sn", "4e", 0.25, 0.5876, 0.1029]], "relaxed_in": "r²SCAN", "starting_structure": "a calculated one from the Materials Cloud three-dimensional crystals database, as copied in the data set Massive Atomic Diversity"}, "ground_state": {"method": "r²SCAN", "program": "dft", "energy_above_hull_meV_per_atom": 0, "magnetic_order": "none"}, "notes_on_the_results": {"notes": ["The plasma frequency is 3.80 eV along a, 2.65 along b and 1.23 along c, with a root mean square of 2.77. On their own k-mesh, these sums have 0.47 states per eV and atom at the Fermi level.", "The resistivity times λ is 15.2 × 10⁻¹⁶ Ω m² along a, 32.1 along b and 98.1 along c, with a harmonic mean of 28.0."]}, "run_times": {"this_property": ["r²SCAN single point with band energies, 7 runs (20 atoms, 96 k-points): from 25 s (bands at 39 k-points) to 2.0 min (bands at 525 k-points) on 16 vCPUs (AMD EPYC), summing to 6.9 min.", "BoltzTraP2, band interpolation and Boltzmann transport, 4 runs (20 atoms, 10 bands): from 3 s (39 irreducible k-points) to 5 s (525 irreducible k-points) on 4 vCPUs (AMD EPYC), summing to 14 s.", "Together these used 1.9 vCPU-hours."]}}